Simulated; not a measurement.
{"material": "amorphous SiO₂/largely crystalline HfO₂ with an oxide layer of 75% Y and 25% Ti", "family": "dipole layers between amorphous silica and largely crystalline hafnia", "design": {"dopant": "Ti", "codopant": "Y", "share": 75}, "added_cations_1e14_per_cm2": {"Ti": 1.81, "Y": 5.44}, "method": "Learned potentials made this structure. NEP89 quenched the two films, and PET-MAD relaxed them, and then, with every mass set to 25 u, melted the middle of the stack at 5000 K, held it at 3200 K for 4.5 ps, cooled it to 1400 K in 9 ps and then to 100 K, and relaxed it. r²SCAN at 500 eV (PAW, Γ point, dipole correction) then relaxed it for up to 12 steps, towards 0.12 eV/Å. Atoms tagged 0 stayed where the potentials put them, and those tagged 2 moved as one body. The undoped stacks' and crystalline oxides' values were calculated beforehand in the DFT code, with the same PAW files. A threshold shift is the vacuum step of a blank, which is the same stack with a layer of HfO₂, less this stack's.", "check_against_measurements": "This method missed its check: for six elements, differences between mean shifts were 0.32 V off, where 0.25 was allowed and predicting no change gives 0.44. That supports a large change's direction, and not its size. The other quantities are unchecked. Measured with Ti alone, in other stacks: about +0.25 V for 1 nm of its oxide (Maeng et al., Applied Physics Letters 96, 082905, 2010). Measured with Y alone, in other stacks: −0.14 V for 0.1 nm of its oxide, and −0.22 V for 0.7 nm (Zheng et al., IEEE Transactions on Electron Devices, 2022).", "limits": "There is no silicon channel, gate metal or fixed charge, and the layer was put at the interface by hand. The potentials have no explicit long-range electrostatics. PET-MAD's energies favour large dipoles more than r²SCAN's do, so it probably exaggerates differences between layers. The slab's free faces can set its gap. The melt's height is fixed by an assumed volume for each oxide, which the added thickness mostly repeats.", "note": "This is one small glass. Its step scatters from glass to glass by 0.6 to 1.2 V, depending on the layer, so only the mean of many is a prediction. A state's shares are as the DFT code divides it among the atoms, and another division would give other shares.", "zero_of_the_shifts": "The blank only adds HfO₂ to HfO₂, which should shift nothing, yet its vacuum step lies 0.26 ± 0.05 V from that of the stack with no layer, for an unknown cause. So the zero of these shifts is unsure by about that much, and those from the blank were mostly more negative than the measured ones. This layer's mean shift is negative from the blank and positive from the stack with no layer, so the calculation doesn't show which way it moves a threshold.", "threshold_shift_of_all_cells_V": {"mean": -0.217, "standard_error": 0.07, "cells": 128, "mean_from_the_stack_with_no_layer": 0.047}, "r2SCAN": {"vacuum_step_hafnia_less_silica_eV": -1.344, "slab_gap_eV": 3.113, "highest_filled_state_shares": {"Si": 0.0, "O": 0.95, "Hf": 0.04, "Y": 0.01, "Ti": 0.0}, "lowest_empty_state_shares": {"Si": 0.01, "O": 0.22, "Hf": 0.02, "Y": 0.01, "Ti": 0.74}, "threshold_shift_V": -0.182, "largest_force_left_eV_per_angstrom": 0.779, "dopants": {"Ti": {"effective_coordination_number": 4.15, "oxygen_bond_angstrom": 1.861, "share_of_its_oxygens_on_Si": 0.44, "share_of_its_oxygens_on_Hf": 0.44}, "Y": {"effective_coordination_number": 5.2, "oxygen_bond_angstrom": 2.261, "share_of_its_oxygens_on_Si": 0.48, "share_of_its_oxygens_on_Hf": 0.52}}, "Si_O_Si_bridges": 41, "oxygens_on_one_Si": 14, "O_O_bonds": 0}, "structure_from_the_learned_potentials": {"cell_angstrom": [10.5, 10.5, 29.0], "elements": "Si Si O O Si O Si O Si Si O O O O O O Si O O Si O O Si O O O O O Si O O O O Si O O Si Si O O Si O Si Si O O Si Si O O O O O O Si O O O O O O O Si O O Si O Si Si O O Si O O O Hf Hf O Hf Hf O Hf Hf O O O O O O Hf O O O O O O O O O Hf Hf O O O Hf Hf O O O Hf O O O O Hf O Hf O O Hf Hf O Hf Hf Hf Hf O O O O O Hf O Hf O O O O O Hf O O O Hf O O O O O O Y O O O O Y Y O Y Y Y Ti Ti O O", "tags": "101011110001111000100001101100000001100111100011101010011100011000010001112212221112122122111221222121121112122221211122121121211122221121211122111111111111111111111", "positions_angstrom": [[0.191, 3.974, 11.734], [3.743, 7.962, 6.101], [4.491, 8.437, 12.303], [6.683, 7.696, 7.996], [0.99, 9.18, 10.41], [1.46, 7.968, 9.455], [5.763, 8.35, 11.27], [2.688, 5.602, 9.123], [7.82, 4.75, 7.154], [2.595, 2.684, 7.43], [5.491, 1.182, 6.267], [7.373, 7.44, 19.196], [9.556, 4.938, 11.092], [7.213, 1.141, 11.171], [1.184, 0.189, 9.719], [7.615, 5.301, 8.672], [2.109, 6.927, 8.41], [10.08, 1.79, 8.267], [5.802, 7.04, 10.287], [6.416, 6.373, 8.88], [4.412, 10.348, 8.229], [3.906, 3.559, 7.75], [4.159, 0.345, 6.693], [8.409, 7.184, 10.177], [3.53, 3.804, 13.096], [9.396, 4.462, 6.99], [5.706, 0.751, 13.411], [5.859, 3.143, 12.265], [6.806, 7.455, 6.384], [1.114, 6.364, 7.278], [6.284, 1.548, 8.764], [2.072, 2.208, 8.867], [2.573, 7.153, 5.249], [4.028, 4.717, 8.87], [5.128, 5.672, 8.218], [0.353, 2.725, 10.645], [8.86, 8.574, 9.473], [6.64, 1.864, 7.198], [7.368, 5.939, 6.128], [3.749, 1.807, 11.511], [9.294, 0.0, 15.61], [1.426, 4.924, 12.14], [9.289, 2.679, 14.189], [9.496, 8.738, 6.456], [3.752, 9.564, 5.801], [1.523, 3.654, 6.757], [6.678, 1.772, 12.578], [0.653, 1.74, 9.45], [4.364, 4.142, 10.35], [0.493, 5.216, 5.061], [7.645, 5.9, 12.555], [6.892, 3.44, 6.921], [10.33, 3.063, 13.027], [9.544, 8.254, 8.017], [1.056, 6.641, 5.686], [9.912, 9.191, 10.553], [8.958, 3.969, 15.059], [7.858, 9.846, 9.254], [3.296, 7.754, 7.665], [2.926, 1.389, 6.54], [8.011, 1.134, 6.801], [9.018, 9.536, 19.592], [4.316, 3.314, 11.737], [10.473, 7.84, 5.504], [5.292, 7.533, 5.768], [9.605, 1.288, 6.773], [10.063, 10.273, 6.391], [6.752, 0.359, 9.837], [0.107, 3.94, 6.053], [7.954, 8.522, 5.914], [10.096, 2.412, 5.664], [8.823, 6.33, 11.572], [5.981, 1.871, 20.3], [5.759, 5.668, 20.326], [2.015, 3.988, 22.122], [8.734, 0.487, 23.504], [0.07, 0.406, 19.664], [4.733, 7.492, 21.929], [3.488, 0.489, 23.513], [6.148, 2.238, 22.403], [3.091, 1.263, 16.307], [2.05, 9.99, 16.423], [9.993, 3.674, 19.683], [9.985, 3.991, 21.918], [6.197, 7.335, 15.197], [9.984, 0.49, 21.922], [4.784, 2.242, 23.88], [5.976, 9.5, 20.234], [4.733, 0.493, 21.926], [0.901, 5.739, 22.404], [3.745, 5.959, 14.857], [0.192, 9.564, 15.691], [3.551, 8.983, 19.59], [9.982, 7.49, 21.919], [2.014, 7.491, 22.124], [0.841, 2.209, 20.358], [10.032, 2.242, 23.878], [7.592, 9.24, 23.928], [7.591, 5.735, 23.933], [5.115, 7.69, 19.745], [6.148, 9.239, 22.406], [2.308, 10.443, 14.056], [1.727, 7.63, 13.88], [2.341, 2.239, 23.939], [6.93, 5.596, 18.47], [9.357, 7.429, 19.784], [8.653, 9.615, 14.348], [2.342, 9.24, 23.938], [0.056, 7.289, 18.186], [3.486, 7.489, 23.515], [7.263, 0.489, 22.112], [4.734, 3.996, 21.928], [2.013, 0.489, 22.125], [5.254, 6.96, 17.858], [0.901, 2.239, 22.407], [5.3, 4.111, 18.256], [4.367, 7.333, 16.059], [2.11, 9.333, 11.548], [10.033, 9.235, 23.878], [8.737, 7.485, 23.505], [4.18, 4.33, 19.901], [7.59, 2.236, 23.927], [4.443, 0.577, 19.89], [1.859, 7.557, 19.201], [0.9, 9.238, 22.407], [10.148, 8.127, 14.051], [7.264, 3.989, 22.113], [9.069, 1.868, 19.248], [3.544, 2.411, 19.293], [0.9, 9.021, 20.296], [7.26, 7.487, 22.12], [3.486, 3.989, 23.514], [10.032, 5.736, 23.875], [8.736, 3.986, 23.503], [3.312, 6.123, 19.589], [1.188, 0.132, 18.052], [4.783, 5.74, 23.89], [5.129, 2.806, 15.551], [2.34, 5.74, 23.934], [4.515, 2.338, 17.304], [7.856, 5.396, 16.822], [2.628, 8.161, 17.16], [4.785, 9.242, 23.884], [6.146, 5.737, 22.411], [0.687, 6.066, 20.309], [4.125, 9.032, 14.981], [0.376, 4.051, 18.064], [5.332, 0.684, 18.032], [8.282, 0.082, 16.827], [5.558, 9.811, 10.388], [3.814, 1.763, 14.204], [1.284, 4.814, 15.026], [9.895, 7.299, 12.317], [9.285, 6.784, 15.024], [7.051, 8.614, 12.162], [10.133, 5.308, 16.537], [6.421, 9.194, 14.091], [7.928, 2.144, 13.486], [7.371, 5.532, 14.64], [3.5, 0.243, 10.093], [7.468, 0.394, 18.881], [2.336, 5.298, 13.792], [2.926, 8.912, 13.373], [8.632, 5.243, 19.544], [9.847, 1.444, 15.086]]}, "structure_after_r2SCAN": {"cell_angstrom": [10.5, 10.5, 29.0], "elements": "Si Si O O Si O Si O Si Si O O O O O O Si O O Si O O Si O O O O O Si O O O O Si O O Si Si O O Si O Si Si O O Si Si O O O O O O Si O O O O O O O Si O O Si O Si Si O O Si O O O Hf Hf O Hf Hf O Hf Hf O O O O O O Hf O O O O O O O O O Hf Hf O O O Hf Hf O O O Hf O O O O Hf O Hf O O Hf Hf O Hf Hf Hf Hf O O O O O Hf O Hf O O O O O Hf O O O Hf O O O O O O Y O O O O Y Y O Y Y Y Ti Ti O O", "tags": "101011110001111000100001101100000001100111100011101010011100011000010001112212221112122122111221222121121112122221211122121121211122221121211122111111111111111111111", "positions_angstrom": [[0.126, 3.839, 11.582], [3.743, 7.962, 6.101], [4.192, 8.528, 11.691], [6.683, 7.696, 7.996], [0.873, 9.141, 10.418], [1.47, 7.958, 9.478], [5.775, 8.309, 11.228], [2.704, 5.615, 9.144], [7.82, 4.75, 7.154], [2.595, 2.684, 7.43], [5.491, 1.182, 6.267], [7.791, 6.784, 19.047], [9.736, 4.871, 10.664], [7.362, 1.036, 11.111], [1.241, 0.071, 9.638], [7.615, 5.301, 8.672], [2.109, 6.927, 8.41], [10.08, 1.79, 8.267], [5.832, 6.967, 10.304], [6.416, 6.373, 8.88], [4.412, 10.348, 8.229], [3.906, 3.559, 7.75], [4.159, 0.345, 6.693], [8.371, 7.225, 10.084], [3.55, 3.507, 12.922], [9.396, 4.462, 6.99], [5.665, 0.437, 13.191], [5.915, 2.917, 12.194], [6.806, 7.455, 6.384], [1.114, 6.364, 7.278], [6.284, 1.548, 8.764], [2.072, 2.208, 8.867], [2.573, 7.153, 5.249], [4.028, 4.717, 8.87], [5.128, 5.672, 8.218], [0.364, 2.459, 10.72], [8.82, 8.621, 9.401], [6.64, 1.864, 7.198], [7.368, 5.939, 6.128], [3.868, 1.575, 11.279], [9.598, -0.308, 15.2], [1.418, 4.657, 12.088], [9.218, 2.417, 14.13], [9.496, 8.738, 6.456], [3.752, 9.564, 5.801], [1.523, 3.654, 6.757], [6.692, 1.52, 12.513], [0.704, 1.622, 9.417], [4.423, 4.089, 10.319], [0.493, 5.216, 5.061], [7.882, 5.719, 12.292], [6.892, 3.44, 6.921], [9.842, 3.204, 12.86], [9.544, 8.254, 8.017], [1.056, 6.641, 5.686], [9.801, 9.265, 10.513], [8.879, 3.555, 15.192], [7.912, 9.911, 9.043], [3.296, 7.754, 7.665], [2.926, 1.389, 6.54], [8.011, 1.134, 6.801], [9.348, 9.046, 19.158], [4.391, 3.084, 11.577], [10.473, 7.84, 5.504], [5.292, 7.533, 5.768], [9.605, 1.288, 6.773], [10.063, 10.273, 6.391], [6.829, 0.358, 9.751], [0.107, 3.94, 6.053], [7.954, 8.522, 5.914], [10.096, 2.412, 5.664], [8.99, 6.209, 11.27], [6.445, 1.248, 19.923], [6.125, 5.095, 19.99], [2.422, 3.406, 21.777], [9.142, -0.095, 23.159], [0.441, -0.098, 19.354], [5.14, 6.91, 21.584], [3.895, -0.093, 23.169], [6.556, 1.656, 22.058], [3.34, 0.852, 16.131], [2.375, 9.557, 16.131], [10.607, 3.214, 19.264], [10.393, 3.409, 21.573], [6.45, 7.244, 14.988], [10.392, -0.092, 21.577], [5.191, 1.66, 23.535], [6.375, 8.936, 19.864], [5.141, -0.09, 21.581], [1.309, 5.157, 22.059], [4.04, 5.628, 14.575], [0.434, 9.268, 15.498], [3.917, 8.426, 19.31], [10.39, 6.908, 21.574], [2.421, 6.909, 21.779], [1.286, 1.639, 20.024], [10.439, 1.659, 23.533], [7.999, 8.658, 23.583], [7.999, 5.153, 23.588], [5.507, 7.12, 19.426], [6.556, 8.657, 22.061], [2.433, 10.202, 13.965], [1.989, 7.266, 13.713], [2.748, 1.657, 23.594], [7.283, 5.018, 18.122], [9.747, 7.05, 19.465], [9.075, 9.326, 13.882], [2.75, 8.658, 23.593], [0.393, 6.762, 17.867], [3.894, 6.907, 23.171], [7.671, -0.093, 21.767], [5.141, 3.414, 21.583], [2.421, -0.093, 21.781], [5.576, 6.466, 17.554], [1.308, 1.656, 22.062], [5.648, 3.583, 17.93], [4.65, 6.968, 15.788], [1.766, 9.253, 11.726], [10.44, 8.653, 23.533], [9.145, 6.903, 23.16], [4.548, 3.788, 19.589], [7.998, 1.654, 23.582], [4.843, -0.05, 19.551], [2.247, 7.01, 18.842], [1.307, 8.656, 22.062], [10.474, 7.792, 13.725], [7.671, 3.407, 21.768], [9.569, 1.326, 18.78], [3.982, 1.838, 19.052], [1.177, 8.388, 19.951], [7.668, 6.905, 21.775], [3.894, 3.407, 23.17], [10.44, 5.154, 23.53], [9.144, 3.404, 23.158], [3.666, 5.575, 19.28], [1.651, -0.404, 17.855], [5.191, 5.158, 23.545], [5.353, 2.354, 15.294], [2.748, 5.158, 23.59], [4.852, 1.81, 17.045], [8.107, 5.578, 16.496], [2.918, 7.668, 16.9], [5.193, 8.659, 23.539], [6.554, 5.154, 22.066], [1.016, 5.391, 19.947], [4.217, 8.713, 14.775], [0.975, 3.573, 17.642], [5.679, 0.089, 17.65], [8.305, -0.353, 16.186], [5.768, 9.713, 10.283], [3.857, 1.52, 14.015], [1.508, 4.489, 14.889], [10.145, 7.133, 11.943], [9.706, 6.354, 14.63], [6.844, 8.437, 12.373], [10.316, 4.929, 16.398], [6.829, 9.272, 14.34], [7.859, 1.67, 13.617], [7.651, 5.441, 14.376], [3.586, -0.228, 10.166], [7.835, -0.019, 18.513], [2.476, 5.036, 13.622], [3.028, 8.696, 13.195], [9.029, 4.386, 18.806], [10.093, 1.196, 14.782]]}, "run_times": ["melt and quench of 2 cells with the learned potential PET-MAD, 64 runs (165 atoms): 2,120 to 9,281 s each on 4 vCPUs (AMD EPYC, Intel Xeon).", "r²SCAN relaxation, 128 runs (165 atoms): 113 to 1,138 s each on 16 vCPUs (AMD EPYC, Intel Xeon).", "HSE06 single point, 4 runs (165 atoms): 720 to 931 s each on 16 vCPUs (Intel Xeon)."]}